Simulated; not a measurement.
{"subject": "Diffusion of one Ta adatom on Au(111) under 3% of biaxial compression", "series": ["Adatoms on Au(111) under 3% of biaxial compression, in which the adatom changes", "Ta adatoms on Au(111), under strain, in which the biaxial strain changes"], "substrate": "The cell has Au₆₄ and one adatom, in 11.25 × 11.25 Å at 60°, and is 22.6 Å high. It was cut from the fcc crystal (a = 4.101 Å in r²SCAN+rVV10), with close-packed rows along x, and its lowest 32 atoms are held. The clean slab was relaxed in each semilocal method, also from one random shake, which found nothing lower by over 0.02 eV. No other reconstruction was tried, whatever the real face does.", "method": {"r²SCAN+rVV10": "Plane-wave PAW in the DFT code, with a cutoff of 450 eV (the middle of a smooth one), 3 × 3 k-points centred on Γ, Gaussian smearing of 0.15 eV extrapolated to zero, and a dipole correction. Spin is collinear, with a free moment. Each site and saddle is converged to 0.03 eV/Å on DFT's own forces, and each saddle's DFT curvature along its path is negative or nearly zero, unless a doubt says otherwise. Forces had an SCF tolerance of 1e-6 eV an atom, which is looser than the default. Each energy had the default, and the program's search for lower electronic states.", "PBEsol": "Converged in the same way at its own lattice constant (-0.4%), with a cutoff of 420 eV. Its points began at r²SCAN+rVV10's, and it had no search of its own for other sites or paths.", "RPBE": "Converged in the same way at its own lattice constant (+2.4%), with a cutoff of 420 eV. r²SCAN+rVV10's points didn't give its barriers, so it had a search of its own, from those paths.", "search": "The learned potential PET-MAD-S v1.6.0 and then PET-OMat-S v1.0.0, corrected to this case's 28 r²SCAN+rVV10 points, proposed the structures. From 6 unlike places it found 1 site and traced 2 paths between sites, and 2 exchanges with one surface atom, of which DFT followed the lowest if it came within about 0.6 eV of the hops. Every energy here is DFT's, but which sites a saddle joins, and the stability of each point in other directions, rest on that corrected potential.", "left_out": "The energies have no zero-point or thermal part, and no spin–orbit coupling. The cell is neutral, and the surface has no defects but those named."}, "known_errors": ["No measurement on a strained, capped, alloyed or partly covered metal was compared. Against 87 measured barriers on flat faces, mostly of metals, r²SCAN+rVV10's median error is 26% (0.08 eV), more often too high than too low, which misses our mark of 20%. Between cases that share an adatom or a substrate and differ by over 0.1 eV, it has the right order in 169 of 186 pairs, with a mean error of 47% of the mean difference. The measurements have errors too, and those of different laboratories sometimes differ severalfold. On the 67 that all three have, the median errors are 25% in r²SCAN+rVV10, 26% in PBEsol and 19% in RPBE.", "Against 26 measured adsorption energies of metal atoms, nearly all on metals, r²SCAN+rVV10's median error is 26% (0.53 eV; always guessing the measured median gives 15%), and it binds too strongly in 21. That misses our mark of 10%.", "A harder search from other starts, begun on another potential, was made for 24 random cases of this sort. It changed none of 31 barriers by over 0.03 eV, and 2 more had a value in only one of the searches. Rearranged structures are only met by chance, and it met one over 0.1 eV below the usual search's lowest in 1 of those cases. In one its lowest site was 1.6 eV (20%) higher.", "In 15 random cases on flat metals, two more layers with a finer k-mesh and more vacuum changed barriers by a mean of 0.01 eV (2% of their mean size) and at most 0.03 eV, and adsorption energies by a mean of 0.04 eV (1% or less of their mean size) and at most 0.14 eV. In 1 case the larger cell gave no barrier. In one more the two cells' lowest sites were unlike structures, 2.8 eV apart.", "In 11 random cases on flat metals, a wider cell changed barriers by a mean of 0.01 eV (3% of their mean size) and at most 0.07 eV, and adsorption energies by a mean of 0.04 eV (1% of their mean size) and at most 0.11 eV. In one more the two cells' lowest sites were unlike structures, 1.1 eV apart."], "meanings": "An adsorption energy is from the clean slab and the free atom, and is negative where the atom binds. A barrier for hopping is the highest saddle on the lowest route that was found from the adatom's lowest site to a copy of it, less that site's energy. A structure counts as rearranged, and not as a site, if an atom of the slab has left its place, or if the adatom lies over 2 Å below where it would touch the slab from above (by covalent radii). In an exchange the adatom takes a surface atom's place, and that atom becomes the adatom. Its barrier also counts from the lowest site.", "doubts": ["Some of these results are doubtful; see the notes after them."], "energies_eV": {"barrier for hopping, in the easiest direction": {"RPBE": 0.738}, "barrier for exchange with a surface atom": {"r²SCAN+rVV10": 0.094, "PBEsol": 0.26}, "adsorption energy": {"r²SCAN+rVV10": -4.424, "PBEsol": -4.956, "RPBE": -4.603}, "energy after an exchange, from the adatom's lowest site": {"r²SCAN+rVV10": -3.158}, "adsorption energy in the rearranged structure": {"r²SCAN+rVV10": -7.583}}, "not_found": ["The barrier for hopping in the easiest direction isn't given in r²SCAN+rVV10 and PBEsol, as r²SCAN+rVV10's lowest route runs below the site from which it starts, by 0.32 eV on the corrected potential, so the atom may be trapped on the way. That route's top lies 0.00 and 0.04 eV above the site."], "agreement_between_methods": ["The adsorption energy spans 0.532 eV among these 3 methods, or 11% of their mean size.", "They agree on the sign of each energy that more than one of them gives."], "rates_per_second": {"about": "At 25, 100, 250 and 400 °C, for crossing one copy of that saddle from the site that its barrier counts from, by transition-state theory with no tunnelling or recrossing. The prefactors haven't been checked against measurements, and an error of 0.1 eV in a barrier changes a rate 49-fold at 25 °C and 5.6-fold at 400 °C.", "hopping, in the easiest direction": {"prefactor": "6.2e12, 7.8e12, 1.1e13, 1.4e13 (assumed to be kT/h, so these rates may be tenfold off or more)", "RPBE": "2.1e0, 8.4e2, 8.5e5, 4.2e7"}, "exchange with a surface atom": {"prefactor": "6.2e12, 7.8e12, 1.1e13, 1.4e13 (assumed to be kT/h, so these rates may be tenfold off or more)", "note": "The barrier is under 3 kT from 100 °C in r²SCAN+rVV10. The motion is then no longer by separate hops, and the rate is only a scale.", "r²SCAN+rVV10": "1.6e11, 4.2e11, 1.4e12, 2.8e12", "PBEsol": "2.5e8, 2.4e9, 3.4e10, 1.6e11", "fastest_over_slowest": "6.4e2, 1.7e2, 40, 17"}}, "routes_in_r²SCAN+rVV10": {"barrier for exchange with a surface atom": "On the corrected potential the Au atom that is pushed out ends 1.8 Å from where the adatom was."}, "sites_and_saddles_in_r²SCAN+rVV10": {"lowest site": {"place": "a bridge", "nearest_neighbours_A": "2 Au at 2.52, 1 Au at 2.68, 1 Au at 2.70", "height_over_the_clean_slab's_outermost_atom_A": 1.73, "most_displaced_atom_of_the_slab": "Au, by 0.51 Å", "adatom's_Bader_charge_e": 1.27, "adatom's_Hirshfeld_moment_muB": 1.32, "cell's_moment_muB": 1.28, "change_in_the_work_function_eV": -0.68, "atoms_around_the_adatom_A": "Ta 0.00 0.00 0.00; Au 0.81 -1.40 -1.94; Au -0.82 1.42 -1.93; Au 2.06 1.20 -1.22; Au -2.06 -1.17 -1.30; Au 3.56 -1.21 -1.65; Au 0.72 3.70 -1.65; Au -0.74 -3.69 -1.67; Au -3.57 1.22 -1.68"}, "saddle of the hop, whose barrier isn't given": {"energy_over_the_lowest_site_eV": 0.0, "place": "0.2 Å from a bridge", "nearest_neighbours_A": "1 Au at 2.50, 1 Au at 2.54, 1 Au at 2.67, 1 Au at 2.69", "height_over_the_clean_slab's_outermost_atom_A": 1.69, "most_displaced_atom_of_the_slab": "Au, by 0.52 Å", "adatom's_Bader_charge_e": 1.3, "adatom's_Hirshfeld_moment_muB": 1.21, "cell's_moment_muB": 1.16, "change_in_the_work_function_eV": -0.64, "adatom's_rough_share_of_the_motion_along_the_path": 0.25, "atoms_around_the_adatom_A": "Ta 0.00 0.00 0.00; Au 0.72 -1.26 -2.03; Au -0.92 1.60 -1.75; Au 1.93 1.43 -1.18; Au -2.18 -0.96 -1.25; Au 3.42 -0.99 -1.52; Au -0.86 -3.48 -1.54"}, "saddle of the exchange": {"energy_over_the_lowest_site_eV": 0.094, "nearest_neighbours_A": "1 Au at 2.47, 1 Au at 2.50, 1 Au at 2.58, 1 Au at 2.79", "height_over_the_clean_slab's_outermost_atom_A": 1.67, "most_displaced_atom_of_the_slab": "Au, by 1.49 Å, with its neighbours 1 Ta at 2.47 Å", "adatom's_Bader_charge_e": 1.39, "adatom's_Hirshfeld_moment_muB": 1.1, "cell's_moment_muB": 1.18, "change_in_the_work_function_eV": -0.46, "adatom's_rough_share_of_the_motion_along_the_path": 0.19, "atoms_around_the_adatom_A": "Ta 0.00 0.00 0.00; Au 0.79 -2.31 -0.39; Au -1.00 1.00 -2.07; Au 2.01 0.81 -1.41; Au -1.99 -1.53 -1.22; Au 0.61 3.27 -1.54; Au 3.33 -1.65 -1.56; Au -3.67 0.77 -1.50"}, "end of the exchange": {"energy_over_the_lowest_site_eV": -3.158, "nearest_neighbours_A": "1 Au at 2.56, 2 Au at 2.72, 1 Au at 2.78, 3 Au at 2.79, 1 Au at 2.80, 2 Au at 2.91", "height_over_the_clean_slab's_outermost_atom_A": -0.23, "most_displaced_atom_of_the_slab": "Au, by 2.34 Å, with its neighbours 1 Ta at 2.56 Å", "place": "in the place of the atom that it pushed out", "adatom's_Bader_charge_e": 1.77, "adatom's_Hirshfeld_moment_muB": 0.0, "change_in_the_work_function_eV": -0.18, "atoms_around_the_adatom_A": "Ta 0.00 0.00 0.00; Au -1.01 -0.59 2.28; Au 1.31 2.36 0.36; Au 2.70 -0.04 0.36; Au -1.45 2.35 0.37; Au 1.31 -2.43 0.37; Au -0.05 1.60 -2.29; Au 1.36 -0.85 -2.29; Au -1.45 -0.84 -2.24; Au -2.90 -0.03 0.27; Au -1.47 -2.49 0.27; Au 2.76 1.59 -2.30; Au -2.87 1.60 -2.29; Au -0.05 -3.29 -2.29"}, "rearranged structure": {"energy_over_the_lowest_site_eV": -3.158, "nearest_neighbours_A": "1 Au at 2.56, 2 Au at 2.72, 1 Au at 2.78, 3 Au at 2.79, 1 Au at 2.80, 2 Au at 2.91", "height_over_the_clean_slab's_outermost_atom_A": -0.22, "most_displaced_atom_of_the_slab": "Au, by 2.85 Å, with its neighbours 1 Au at 2.78, 1 Au at 2.80, 1 Au at 2.81, 1 Au at 2.82, 1 Au at 2.84, 1 Au at 2.85, 1 Ta at 2.91, 2 Au at 3.00, 1 Au at 3.03 Å", "adatom's_Bader_charge_e": 1.77, "adatom's_Hirshfeld_moment_muB": 0.0, "change_in_the_work_function_eV": -0.18, "atoms_around_the_adatom_A": "Ta 0.00 0.00 0.00; Au -1.00 -0.61 2.28; Au 1.31 2.36 0.37; Au 2.70 -0.04 0.37; Au -1.45 2.34 0.37; Au 1.30 -2.43 0.38; Au 1.36 -0.85 -2.29; Au -0.06 1.60 -2.29; Au -1.45 -0.84 -2.24; Au -2.89 -0.03 0.28; Au -1.48 -2.50 0.25; Au 2.76 1.59 -2.29; Au -2.87 1.60 -2.29; Au -0.05 -3.29 -2.30"}}, "in_the_other_searches": {"RPBE": {"lowest site": {"nearest_neighbours_A": "1 Au at 2.43, 6 Au at 2.83", "size_of_the_adatom's_moment_muB": 0.0}, "saddle of the easiest hop": {"nearest_neighbours_A": "2 Au at 2.54, 1 Au at 2.67, 1 Au at 2.70", "size_of_the_adatom's_moment_muB": 0.7}}}, "clean_surface": {"work_function_eV": {"r²SCAN+rVV10": 5.29, "PBEsol": 5.27, "RPBE": 5.06}, "top_layer's_d_band_centre_from_the_Fermi_level_eV": {"r²SCAN+rVV10": {"Au": -3.7}}}, "free_atom": {"moment_muB": {"r²SCAN+rVV10": 3.0, "PBEsol": 3.0, "RPBE": 3.0}}, "notes_on_the_results": {"doubts": ["In r²SCAN+rVV10 another search's lowest site relaxed into a rearranged structure, 2.68 eV under its own. So its barriers are those of a metastable adatom.", "RPBE converged on a lower saddle than the one given, which the search's last paths don't include, so it may have missed a lower route.", "RPBE converged on a lower minimum than the one given, which the search's last paths don't include, so it may have missed a lower site.", "The search met a structure in which the atom has gone beneath the surface, or displaced or reacted with its atoms, and which is 3.16 eV lower in r²SCAN+rVV10 and 2.02 eV lower in RPBE. So any barriers are those of a metastable adatom, and the barrier to that structure, which wasn't calculated, may be lower.", "The methods give the adatom unlike spins at its lowest site, with 1.3 μB in r²SCAN+rVV10, 0.3 μB in PBEsol and 0.0 μB in RPBE."]}, "run_times": ["r²SCAN+rVV10 relaxation of a bulk metal in the DFT code (1 atoms): 8 s on 8 vCPUs (AMD EPYC).", "r²SCAN+rVV10 relaxation of a clean slab (64 atoms): 347 s on 16 vCPUs (AMD EPYC).", "search for sites and paths on the learned potential PET-MAD-S v1.6.0 (65 atoms): 512 s on 8 vCPUs (AMD EPYC).", "r²SCAN+rVV10 single points that steer the search in the DFT code, 8 runs (65 atoms): 11 to 27 s each on one H100.", "search for sites and paths on the learned potential PET-OMat-S v1.0.0, corrected to the DFT points so far, 8 runs (65 atoms): 110 to 403 s each on 8 vCPUs (AMD EPYC, Intel Xeon).", "r²SCAN+rVV10 points that settle a minimum, and its search for lower states, in the DFT code, 4 runs (65 atoms): 33 to 109 s each on one H100.", "r²SCAN+rVV10 points that settle a saddle, and its search for lower states, in the DFT code, 3 runs (65 atoms): 35 to 55 s each on one H100.", "r²SCAN+rVV10 single point of a clean slab, with the search for lower states, in the DFT code (64 atoms): 817 s on 16 vCPUs (AMD EPYC 9755).", "r²SCAN+rVV10 states of a free atom in the DFT code (1 atoms): 49 s on 8 vCPUs (AMD EPYC).", "PBEsol relaxation of a bulk metal in the DFT code (1 atoms): 7 s on 8 vCPUs (AMD EPYC).", "PBEsol relaxation of a clean slab, 2 runs (64 atoms): 80 to 748 s each on 16 vCPUs (Intel Xeon).", "PBEsol single point of a clean slab, with the search for lower states, in the DFT code (64 atoms): 280 s on 16 vCPUs (AMD EPYC).", "PBEsol states of a free atom in the DFT code (1 atoms): 16 s on 8 vCPUs (AMD EPYC).", "PBEsol points that settle a minimum, and its search for lower states, in the DFT code, 2 runs (65 atoms): 43 to 62 s each on one H100.", "PBEsol points that settle a saddle, and its search for lower states, in the DFT code, 2 runs (65 atoms): 54 to 56 s each on one H100.", "RPBE relaxation of a bulk metal in the DFT code (1 atoms): 7 s on 8 vCPUs (AMD EPYC).", "RPBE relaxation of a clean slab, 2 runs (64 atoms): 30 to 313 s each on 16 vCPUs (Intel Xeon).", "RPBE single point of a clean slab, with the search for lower states, in the DFT code (64 atoms): 246 s on 16 vCPUs (Intel Xeon).", "RPBE states of a free atom in the DFT code (1 atoms): 17 s on 8 vCPUs (AMD EPYC).", "RPBE points that settle a minimum, and its search for lower states, in the DFT code, 4 runs (65 atoms): 36 to 136 s each on one H100.", "RPBE points that settle a saddle, and its search for lower states, in the DFT code, 3 runs (65 atoms): 59 to 65 s each on one H100.", "RPBE single points that steer the search in the DFT code, 3 runs (65 atoms): 11 to 16 s each on one H100."]}